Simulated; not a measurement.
{"formula": "VO(AsO4)", "space_group": "P2_1/c", "property": "band gap", "method": {"name": "HSE06, without phonons or spin–orbit coupling, but for the values that name the coupling", "program": "dft", "known_error": "In our tests on 25 oxides of early transition metals to which it gave 2 to 4 eV, HSE06 missed the measured gap, mostly an edge of absorption, by 0.4 eV on average, and was usually too wide."}, "notes": ["Coordinates of k are in the reciprocal axes of the conventional cell.", "The remaining notes are on the crystal's structure and ground state.", "The crystal lies 7 meV per atom above another structure of this formula, one built by analogy with a form of VPO₅, in space group Cc.", "A real form can lie above another if it is made at high pressure or temperature. DFT can also misrank two forms, as r²SCAN puts rutile above anatase, and hcp Co above bcc."], "structure": {"cell": {"a": 6.329, "b": 8.477, "c": 8.95, "beta": 134.82}, "sites": [["V", "4e", 0.1228, 0.1769, 0.157], ["As", "4e", 0.3781, 0.7478, 0.8434], ["O", "4e", 0.1099, 0.14, 0.6408], ["O", "4e", 0.128, 0.6211, 0.64], ["O", "4e", 0.2163, 0.6344, 0.3905], ["O", "4e", 0.3514, 0.1388, 0.4414], ["O", "4e", 0.4638, 0.1358, 0.2084]], "relaxed_in": "r²SCAN", "starting_structure": "a measured one from the Crystallography Open Database"}, "values": {"band_gap_eV": 3.99, "gap_type": "indirect, but nearly direct", "valence_top_at": "zone-boundary point k = (0, 0.5, 0.5)", "conduction_bottom_at": "zone-boundary point k = (0.5, 0, 0)", "least_direct_gap_eV": 4.0, "least_direct_gap_at": "zone-boundary point k = (0.5, 0, 0)", "band_gap_with_spin_orbit_eV": 3.99}, "ground_state": {"method": "r²SCAN", "program": "dft", "energy_above_hull_meV_per_atom": 7, "band_gap_eV": 2.64, "magnetic_order": "none"}, "notes_on_the_results": {"notes": ["Spin–orbit coupling doesn't change the gap in r²SCAN on this structure, and so is taken not to change HSE06's."]}, "run_times": {"this_property": ["HSE06 single point with band energies (28 atoms, 36 k-points, bands at 9 k-points): 51 s on 16 vCPUs (AMD EPYC).", "r²SCAN+SOC single point with band energies (28 atoms, 36 k-points, with a search for the band edges over many further k-points): 26 s on 16 vCPUs (AMD EPYC).", "Together these used 21 vCPU-minutes.", "Of these, the runs added for a study of the band edges with spin–orbit coupling (methods run: r²SCAN+SOC) used 6.9 vCPU-minutes.", "A calculation may also rest on runs that weren't added for it."]}}